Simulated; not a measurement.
{"material": "amorphous Hf₆₁Zr₂₃Sr₁₆ oxide", "family": "amorphous high-κ oxides", "design": {"base": "Hf", "second": "Sr", "second_percent": 16, "third": "Zr", "third_percent": 23, "fourth": null, "fourth_percent": 0, "nitrogen": 0}, "nominal_atomic_percent": {"Hf": 21.48, "O": 64.79, "Sr": 5.63, "Zr": 8.1}, "method": "The learned potential PET-MAD-S 1.6 cooled 6 melts of about 99 atoms (starting temperature 4400 to 4500 K) at 96 to 99 K/ps, with its pressure corrected to DFT's, to 45% of their starting temperature, and then to 300 K in a few ps. r²SCAN+rVV10 then relaxed each glass's atoms and volume at 0 K. Springs kept the hot anions from pairing. So fast a quench leaves more disorder than a real glass has, and the composition may really crystallise or unmix. VASP then calculated the cells in r²SCAN+rVV10 at one k-point, without spin. A cell counts as relaxed if no force is over 0.15 eV/Å. A learned potential proposes how the ions follow a strain or a field, and directions in which it slides are pinned. That can leave one cell's modulus a fifth too high. The moduli are Voigt's averages, an upper bound. Neighbours are counted within 1.32 times the cation's usual distance to its three nearest anions, and their means are over the cations. The mean bond length averages each kind of bond's median. The formation energy is from the elements' crystals and molecules, whose runs had their own cutoff and k-meshes, with no correction. The electrons' responses are plain r²SCAN's. The spectrum is of independent electrons on a finer mesh, with the empty bands raised by HSE06's shift. Tauc's line is fitted where α is 30,000 to 200,000 per cm, and no gap is given where it ends well below the cells' lowest transitions. The index is at 633 nm, from ε∞ in a finite field, with that spectrum's dispersion.", "check_against_measurements": {"summary": "Against measurements on dense films and bulk glasses of oxides and oxynitrides, this method's mean error, and its root-mean-square error in a change, were: density 1% low and 5% (45 cases); Young's modulus 18% low and 21% (29 cases); index 1% high and 3% (34 cases); dielectric constant κ 3% low and 37% (76 cases); Tauc gap 13% low and 23% (31 cases, and 1 with no value). Over amorphous materials of all sorts, they were 1% high and 2% for 50 bond lengths, and 1% high and 13% for 53 coordination numbers. No formation energy or thermal conductivity was compared.", "properties": {"density": {"bar": "met", "least_change_taken_as_resolved": "12%"}, "Young's modulus": {"bar": "missed, with an error in a change of 21% (23% among films), against a bar of 11% and 64% for predicting no change", "least_change_taken_as_resolved": "26%"}, "refractive index": {"bar": "missed, with an error in a change of 4.1% among films, against a bar of 3.5% and 19% for predicting no change", "least_change_taken_as_resolved": "7%"}, "dielectric constant κ": {"bar": "missed, with an error in a change of 37% (45% among films), against a bar of 15% and 90% for predicting no change", "least_change_taken_as_resolved": "57%"}, "Tauc gap": {"bar": "missed, with an error in a change of 23%, against a bar of 9% and 39% for predicting no change", "least_change_taken_as_resolved": "26%"}, "mean bond length": {"bar": "missed, with an error in a change of 2.7% among films, against a bar of 2% and 22% for predicting no change", "least_change_taken_as_resolved": "4%"}, "mean coordination number": {"bar": "missed, with an error in a change of 13% (15% among films), against a bar of 10% and 69% for predicting no change", "least_change_taken_as_resolved": "17%"}}}, "density_g_per_cm3": {"mean": 7.704, "standard_error": 0.066, "cells": 6}, "youngs_modulus_gpa": {"mean": 122.244, "standard_error": 2.283, "cells": 6}, "refractive_index": {"mean": 2.058, "standard_error": 0.009, "cells": 4}, "static_dielectric_constant": {"mean": 19.063, "standard_error": 0.393, "cells": 4}, "tauc_gap_ev": {"mean": 5.368, "standard_error": 0.046, "cells": 4}, "mean_coordination": {"mean": 6.486, "standard_error": 0.07, "cells": 6}, "mean_bond_length_angstrom": {"mean": 2.195, "standard_error": 0.007, "cells": 6}, "formation_energy_ev_per_atom": {"mean": -3.672, "standard_error": 0.005, "cells": 6}, "reuss_lower_bound_on_youngs_modulus_gpa": 113.028, "neighbours": {"Hf": {"O": {"number": 6.289, "median_distance_angstrom": 2.1}}, "O": {"Hf": {"number": 2.085, "median_distance_angstrom": 2.1}, "Sr": {"number": 0.655, "median_distance_angstrom": 2.595}, "Zr": {"number": 0.788, "median_distance_angstrom": 2.116}}, "Sr": {"O": {"number": 7.441, "median_distance_angstrom": 2.595}}, "Zr": {"O": {"number": 6.333, "median_distance_angstrom": 2.116}}}, "spectrum": {"note": "Near and below the gap it includes the defect states that so fast a quench leaves.", "photon_energy_ev": [4.4, 4.9, 5.4, 5.9, 6.4, 6.9, 7.4, 7.9, 8.4], "epsilon_2": [0.0, 0.0, 0.057, 0.424, 1.472, 2.857, 4.213, 4.994, 5.28]}, "notes_on_the_results": {"remarks": ["HSE06's highest filled and lowest empty levels at Γ, which may be a defect's, lie 5.33, 5.32, 4.99, 5.43 eV apart in the cells. It puts the six levels on each side of the gap 1.11 eV further apart, on average, than r²SCAN does.", "Tauc's line is fitted to the cells' mean r²SCAN spectrum of independent electrons, raised by that much, where α is 30,000 to 200,000 cm⁻¹. α first reaches 10,000 cm⁻¹ at 5.50 eV and 100,000 cm⁻¹ at 6.15 eV.", "The cells' own indices are 2.031, 2.075, 2.062, 2.064, and those cells' mean density is 7.771 g/cm³."]}, "run_times": ["melt and quench on the learned potential PET-MAD-S 1.6 (with VASP's single points, to correct its pressure), 6 runs (97 to 102 atoms): 6,434 to 7,731 s each on 4 vCPUs (AMD EPYC).", "r²SCAN+rVV10 relaxation in VASP, 6 runs (97 to 102 atoms): 414 to 948 s each on 16 vCPUs (AMD EPYC).", "r²SCAN response to a field in VASP, 4 runs (97 to 102 atoms): 965 to 1,862 s each on 16 vCPUs (AMD EPYC, Intel Xeon).", "r²SCAN+rVV10 force constants in VASP, 4 runs (97 to 102 atoms): 756 to 1,417 s each on 16 vCPUs (AMD EPYC).", "r²SCAN+rVV10 elastic constants in VASP, 6 runs (97 to 102 atoms): 1,323 to 1,867 s each on 16 vCPUs (AMD EPYC, Intel Xeon).", "HSE06 levels in VASP, 4 runs (97 to 102 atoms): 296 to 386 s each on 16 vCPUs (AMD EPYC, Intel Xeon).", "r²SCAN optical spectrum in VASP, 4 runs (97 to 102 atoms): 658 to 1,226 s each on 16 vCPUs (AMD EPYC, Intel Xeon)."]}